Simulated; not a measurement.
{"formula": "Sc2Si2O7", "space_group": "C2/m", "property": "point defect", "of": {"defect": "O vacancy", "site": ["O", "2c", 0, 0, 0.5]}, "method": {"name": "HSE06 supercell at one k-point, with the atoms held where r²SCAN left them after a search in PBEsol, and corrected for its size", "program": "VASP 6.6.1, with our DFT code for the band gap and the permittivities, and pydefect 0.10.1 for the correction", "known_error": "Seven anion vacancies' levels were 0.5 eV from measured ones on average."}, "notes": ["Charges from +2 to 0 were calculated, in a supercell of 88 atoms whose images lie 10.2 Å apart. There, at one mean-value k-point, away from Γ, VASP relaxed nine defect structures with PBEsol, and then, with r²SCAN, the best at each charge that the defect held. A relaxation stops, often at its first step in the second functional, once it is predicted to gain under 4 meV more in the first or 8 meV in the second, and that gain is counted. One that runs out of steps may have up to 50 meV left. The size correction (after Kumagai and Oba) uses a static permittivity of 8.6 to 11.3 by axis. Of three sites it is on the one that is lowest at a charge of +2, by 0.90 and 1.89 eV in PBEsol. Its other charges were started only there, and on another site its levels may differ.", "The remaining notes are on the crystal's structure and ground state.", "The gap in r²SCAN is typically 20 to 30% too narrow, by our tests."], "caution": "Some of these results are doubtful; see the notes after them.", "values": {"host_band_gap_eV": 6.39, "stable_charges": [2, 0], "further_charges_may_be_stable": true, "transition_levels": [{"charges": "+2/0", "above_valence_band_eV": 3.94, "below_conduction_band_eV": 2.45}]}, "structure": {"cell": {"a": 6.514, "b": 8.5, "c": 4.688, "beta": 102.81}, "sites": [["Sc", "4g", 0, 0.3097, 0], ["Si", "4i", 0.2239, 0, 0.408], ["O", "2c", 0, 0, 0.5], ["O", "4i", 0.3939, 0, 0.7204], ["O", "8j", 0.2359, 0.1575, 0.2131]], "relaxed_in": "r²SCAN", "starting_structure": "a measured one from the Crystallography Open Database"}, "ground_state": {"method": "r²SCAN", "program": "our DFT code", "energy_above_hull_meV_per_atom": 0, "magnetic_order": "none"}, "notes_on_the_results": {"notes": ["VASP then ran HSE06 on three of the defect's structures and on the perfect cell, with the atoms held. Those are the states that were stable in r²SCAN or might become so, and the hybrid hasn't tested any other charge. The valence-band top is the perfect cell's highest level, moved by r²SCAN's step from its k-point to the true top, and the gap of 6.4 eV is HSE06's by our DFT code.", "As the Fermi level rises through the gap, the defect's charge goes from +2 to 0. (+2/0) lies 3.94 eV above the valence-band top and 2.45 eV below the conduction-band bottom. It takes more than one electron at once (negative U), and there the charge +1 lies 1.75 eV higher. No negative state was found to be stable in the gap.", "Counting from the valence-band top, the study from r²SCAN's energies, in the same gap, has (+2/0) at 3.80 eV.", "At a charge of +2, its 2 nearest Si (at first 1.61 Å away) move about 0.7 Å outwards. At a charge of 0, its 2 nearest Si (at first 1.61 Å away) move about 0.35 Å inwards.", "No run was made at a negative charge, since the search stops where PBEsol shows no level of the defect's own for more electrons, so such a state isn't ruled out.", "HSE06 often makes so wide a gap too narrow, by a few tenths of an eV or, in the widest, by over 2 eV, so levels may lie further from one edge or both than is given, and one just inside the true gap may be missed."]}, "run_times": {"this_property": ["Our DFT code, r²SCAN single point (11 atoms, 80 k-points): 6 s on 4 vCPUs (AMD EPYC).", "Our DFT code, HSE06 single point with band energies (11 atoms, 48 k-points, bands at 2 k-points): 16 s on 16 vCPUs (AMD EPYC).", "Our DFT code, r²SCAN single point with band energies (11 atoms, 144 k-points, bands at 4 k-points): 8 s on 4 vCPUs (AMD EPYC).", "Our DFT code, r²SCAN DFPT Γ-point phonons, permittivity and Born charges with their ground state (11 atoms, 80 k-points, further k-points of its own for the field's response): 67 s on 16 vCPUs (Intel Xeon).", "pydefect, finite-size charge corrections, 10 runs: 2 to 3 s each on 4 vCPUs (AMD EPYC), summing to 24 s.", "Its runs, timed or not, include those on the perfect crystal, and the semilocal search for the defect's structures."]}}